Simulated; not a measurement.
{"step": "SiCl* → Cl* + Si*", "face": "Mo₃Si(110)", "about": "Part of a network of reactions for the thermal atomic layer deposition of Mo3Si on itself. The slab was cut from the crystal at rev-vdW-DF2's lattice (a = 4.891 Å), and is 6.7 Å thick, with its lowest 44% of atoms held and Si outermost. In rev-vdW-DF2 it had the lowest surface energy of 15 endings of 5 low-index faces that aren't polar, each in its smallest cell, at chemical potentials midway between those of the film's equilibria with its two neighbouring solids. In rev-vdW-DF2's tests of this slab with Cl, CO and an adatom, a finer k-mesh than the energies' moved an energy of adsorption by up to 0.008 eV (0.5%), a wider cell (where the site was the same) by 0.005 eV (0.3%), and more held layers by 0.05 eV (3.1%), where the percentages are of those energies' mean size.", "method": "Plane-wave PAW DFT in our DFT code. rev-vdW-DF2 made the structures and vibrations, from starts that learned potentials proposed, and r²SCAN+rVV10, optB88-vdW and RPBE are single points on those structures. optB88-vdW is close kin to rev-vdW-DF2, so their agreement shows little, and RPBE has no dispersion, so it binds large fragments too weakly. A star marks what is adsorbed. Each fragment is alone in its cell on a clean face, where a film that grows is crowded and rough. Energies are electronic, with no zero-point energy unless they say so. The slab is Mo48Si24, with its lowest 32 atoms held, in a cell of 1.35 nm² by 22.5 Å, with a dipole correction. Its k-mesh is 2×2 shifted for structures and 3×3 shifted for energies, which are extrapolated from a Gaussian smearing of 0.2 eV. Each energy had a search for lower electronic states. rev-vdW-DF2's also tested for a magnet, and the other methods have spin only where it found one. Wavenumbers are with the slab held still, so by the reduced mass the stretch of a bond to one of its atoms is too low, by up to about half where that atom is much the lighter. Reactants and products are each at their lowest found, and apart, from runs that aren't among those timed here. Atoms count as bonded within 1.22 times the sum of their covalent radii plus 0.1 Å, and hollows of different stacking aren't told apart.", "search": "The learned potential PET-MAD began 18 scans and 40 guesses with the bonds half made, and refined the lowest, which it also tried at 24 other places. Another learned potential climbed from 32 copies of the lowest tops. DFT tried 2 of the lowest paths, and a lower one may exist. Moves between sites and conformers are taken to be faster than the step. One calculator jumped between all these structures, which is the likely cause of any warning on its trajectory's energy.", "known_errors": ["Against 15 barriers of small molecules on Ru, Rh, Ir and NiAl, derived from measurements (three are those of functionals that match molecular beams, one of them RPBE), the mean absolute error was 0.41 eV (46% of the mean size) in rev-vdW-DF2, 0.50 (55%) in r²SCAN+rVV10, 0.35 (39%) in optB88-vdW and 0.16 (18%) in RPBE. On average rev-vdW-DF2 put the 7 from the gas 0.56 eV (77%) too low, the 5 splittings on the surface 0.29 eV (31%) too low and the 3 recombinations 0.28 eV (22%) too high. In rev-vdW-DF2, 29 differences between them of over 0.2 eV (0.87 on average) were 58% off, and 86% had the right sign. So rev-vdW-DF2 missed our pass mark (0.2 eV and 25%, with differences under 50% off and 85% right in sign). RPBE met it. Trends between faces are barely tested. No measured case had a halogen, a precursor or a large ligand, or was on Mo or a silicide.", "A random 162 steps were searched again on PET-MAD alone, about three times as hard and from another seed. In rev-vdW-DF2 its top was over 0.1 eV lower (about 14% of a typical barrier) in 24, and that much higher in 11. Only 10 of the lower ones were converged saddles that lead to the products, and those were at most 0.5 eV lower.", "As a test of the program alone, VASP made r²SCAN+rVV10 single points on the same structures for 1099 steps of smaller fragments without spin. Its barriers differed from our DFT code's by a mean 0.004 eV (0.6% of their mean size), and by at most 0.03."], "outcome": "The top is a saddle that was converged on DFT's forces, with a negative curvature along its mode. DFT relaxations from its two sides gave the structures before and after it. Those could stop at 0.05 eV/Å, so either may be a shelf and no true minimum.", "top_above_the_reactants_eV": {"rev-vdW-DF2": 0.24, "r²SCAN+rVV10": 0.36, "optB88-vdW": 0.27, "RPBE": 0.39, "range": "0.15 eV, 48% of their mean size (0.12 eV without RPBE)"}, "reaction_energy_eV": {"rev-vdW-DF2": -0.14, "r²SCAN+rVV10": -0.07, "optB88-vdW": -0.07, "RPBE": 0.12, "range": "0.26 eV, of values near zero (0.07 eV without RPBE)", "signs": "differ, but only by RPBE's"}, "rates": {"about": "By transition-state theory, at kT/h over the highest in free energy of the top and the two sides, with no tunnelling, diffusion or count of equivalent paths. Where two fragments meet, a constant is per site, and is to be multiplied by both coverages. The adsorbate's atoms vibrate harmonically on a rigid slab, with imaginary modes and those under 50 cm⁻¹ raised to that, which understates the entropy of what is loosely bound.", "°C": [200, 300, 400], "forward": {"rev-vdW-DF2_zero_point_change_to_the_top_eV": -0.02, "rev-vdW-DF2_prefactor_over_the_top_at_300_°C_per_s": "2.3e+12", "log10_rate_constant_per_s": {"rev-vdW-DF2": [10.0, 10.4, 10.7], "r²SCAN+rVV10": [8.7, 9.3, 9.8], "optB88-vdW": [9.6, 10.1, 10.5], "RPBE": [8.4, 9.1, 9.6], "range": [1.6, 1.3, 1.1], "range_without_RPBE": [1.3, 1.1, 0.9]}}, "backward": {"rev-vdW-DF2_zero_point_change_to_the_top_eV": 0.0, "rev-vdW-DF2_prefactor_over_the_top_at_300_°C_per_s": "2.6e+12", "log10_rate_constant_per_s": {"rev-vdW-DF2": [8.5, 9.2, 9.6], "r²SCAN+rVV10": [7.8, 8.6, 9.2], "optB88-vdW": [8.8, 9.4, 9.9], "RPBE": [9.6, 10.1, 10.5], "range": [1.8, 1.5, 1.3], "range_without_RPBE": [1.0, 0.8, 0.7]}}}, "in_rev-vdW-DF2": {"apart": {"SiCl*": "Si to 2 Mo and 2 Si", "Cl*": "Cl to 1 Mo and 1 Si", "Si*": "Si to 3 Mo and 1 Si"}, "along_the_path": {"before": {"eV_against_the_top_on_the_structures_mesh": -0.05, "parting_Si1–Cl2_Å": 2.14, "bonded": "Si to 3 Mo and 2 Si"}, "top": {"eV_against_the_top_on_the_structures_mesh": 0.0, "parting_Si1–Cl2_Å": 2.3, "bonded": "Si to 3 Mo and 2 Si; Cl to 1 Si"}, "after": {"eV_against_the_top_on_the_structures_mesh": -0.36, "parting_Si1–Cl2_Å": 4.16, "bonded": "Si to 3 Mo and 2 Si; Cl to 1 Mo and 1 Si"}}, "at_the_top": {"bonds_to_the_slab_Å": {"Si1–Si(s)": [2.39, 2.72], "Si1–Mo(s)": [2.53, 2.77, 3.06], "Cl2–Si(s)": [2.65]}, "own_bonds_Å": {"Si1–Cl2": 2.3}, "bader_charge_e": -0.36, "bader_charges_e": {"Si1": 0.31, "Cl2": -0.67}, "work_function_eV": {"clean": 4.7, "with_it": 4.95}, "d_band_centre_of_the_bonded_atoms_when_clean_eV": -0.36, "largest_move_of_a_slab_atom_Å": 0.14, "wavenumbers_cm-1": "51i 71 122 193 291 305", "structure_Å": "Si1 0.00 0.00 1.00; Cl2 1.56 -1.03 2.34; Mo(s) 0.47 -0.90 -1.57; Mo(s) -1.53 0.52 -1.60; Mo(s) 0.87 1.81 -0.54; Si(s) 2.53 -0.15 0.04; Si(s) -1.54 -1.61 0.13"}}, "run_times": ["a search for a fragment's poses with the learned potential PET-MAD (74 atoms): 114 s on 16 vCPUs (AMD EPYC).", "a search for a step's saddles with the learned potential PET-MAD (74 atoms): 305 s on 16 vCPUs (AMD EPYC).", "rev-vdW-DF2 search for a saddle and its ends in our DFT code, with the learned potential PET-MAD choosing the steps (74 atoms): 681 s on 16 vCPUs (AMD EPYC).", "rev-vdW-DF2 relaxation of a slab in our DFT code (72 atoms): 31 s on 16 vCPUs (AMD EPYC).", "rev-vdW-DF2 single point on a slab in our DFT code, with a search for lower electronic states, 3 runs (72 to 74 atoms): 19 to 299 s each on 16 vCPUs (AMD EPYC).", "r²SCAN+rVV10 single point on a slab in our DFT code, with a search for lower electronic states, 2 runs (72 to 74 atoms): 95 to 177 s each on 16 vCPUs (AMD EPYC).", "optB88-vdW single point on a slab in our DFT code, with a search for lower electronic states, 2 runs (72 to 74 atoms): 30 to 62 s each on 16 vCPUs (AMD EPYC).", "RPBE single point on a slab in our DFT code, with a search for lower electronic states, 2 runs (72 to 74 atoms): 39 to 45 s each on 16 vCPUs (AMD EPYC).", "searches for saddles and their ends with a learned potential, and not DFT (74 atoms): 11 s on one shared H100.", "rev-vdW-DF2 force constants of an adsorbate by finite differences in our DFT code (74 atoms): 206 s on 16 vCPUs (AMD EPYC)."]}